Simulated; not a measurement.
{"formula": "CaAu4Al2", "space_group": "I4/mmm", "property": "electric field gradients and quadrupole couplings", "method": {"name": "r²SCAN", "program": "dft", "known_error": "These runs use's own PAW data, which differ from the ground state's."}, "notes": ["The gradients are for atoms at rest. Vzz is the tensor's principal value of largest size. A coupling is the size of eQVzz/h, for the isotope's tabulated quadrupole moment Q (Stone, IAEA, INDC(NDS)-0833, 2021).", "Spin–orbit coupling is left out, which can move the gradients at and beside Au. In our tests it moved some heavy elements' by next to nothing, and Bi's in Bi₂Se₃ by over half."], "caution": "Some of these results are doubtful; see the notes after them.", "values": {"sites": {"Ca": {"Vzz_1e21_V_per_m2": 1.67, "asymmetry": 0.0, "isotope": "43Ca", "quadrupole_coupling_size_MHz": 1.64, "highest_NQR_line_MHz": 0.352}, "Au": {"Vzz_1e21_V_per_m2": 16.2, "asymmetry": 0.32, "Vzz_axis": "at right angles to c (towards a neighbouring Ca)", "isotope": "197Au", "quadrupole_coupling_size_MHz": 214, "highest_NQR_line_MHz": 109}, "Al": {"Vzz_1e21_V_per_m2": -0.44, "asymmetry": 0.0, "isotope": "27Al", "quadrupole_coupling_size_MHz": 1.56, "highest_NQR_line_MHz": 0.467}}}, "structure": {"cell": {"a": 6.851, "c": 5.442}, "sites": [["Ca", "2a", 0, 0, 0], ["Au", "8h", 0.2971, 0.2971, 0], ["Al", "4d", 0, 0.5, 0.25]], "relaxed_in": "r²SCAN", "starting_structure": "a calculated one from the Open Quantum Materials Database"}, "ground_state": {"method": "r²SCAN", "program": "dft", "energy_above_hull_meV_per_atom": 29, "magnetic_order": "none"}, "notes_on_the_results": {"notes": ["By Löwdin's projections in the DFT code, Au's d orbitals hold 9.66 electrons, and dxy + dx²−y² − (dxz + dyz)/2 − dz² is −0.05, with z along the axis of Vzz. These counts move charge from anions to cations, so they compare only between sites with like neighbours, and to about 0.03 electron. A positive imbalance makes Vzz more positive, but uneven p orbitals, which aren't counted, often outweigh it.", "The gradient at Au is less sure than the known error says. Those of linear gold(I) were 11 to 38% too small, and those of square-planar gold(III) up to 1.9 mm/s off, most of all where the measured one is near zero.", "At Ca and Al, a coarser mesh of k-points may change the gradient by up to a quarter, or by 0.04 × 10²¹ V/m² where it is small."]}, "run_times": {"this_property": ["r²SCAN single point with electric field gradients (7 atoms, 15×15×15 k-mesh): 43 s on 4 vCPUs (Intel Xeon).", "r²SCAN single point with electric field gradients on a coarser k-mesh as a check (7 atoms, 1,536 k-points): 23 s on 4 vCPUs (Intel Xeon).", "r²SCAN single point (7 atoms, 9×9×9 k-mesh): 12 s on 4 vCPUs (AMD EPYC).", "Together these used 5.2 vCPU-minutes."]}}